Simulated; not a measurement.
{"property": "binding of a point defect to a dislocation", "host": "ZnTe", "host_structure": "zinc-blende", "dislocation": "30° Shockley partial", "burgers_vector": "1/6⟨112⟩, 2.50 Å long", "line": "⟨110⟩", "glide_plane": "{111}", "core": "Zn core", "form": "glide set, unreconstructed", "defect": "P in place of Te", "series": ["Substitutes for Te, and its vacancy, at the 30° Shockley partial (Zn core) in ZnTe, by defect", "P in place of Te at the dislocations of ZnTe, by dislocation"], "definition": "The defect's energy in the perfect crystal less that at its best place found at the core, each over the same cell without it, so that a positive value means attraction. The defect is defined by the atoms added and removed, and may take any shape. The main value has the Fermi level at the middle of each method's own gap, and on each side the charge that HSE06 makes stable there, among those found. The cores' own bands keep their filling.", "cell": "A periodic cell of 576 atoms, 17.3 Å long along the line, has two straight dislocations of opposite sign, joined by a ribbon of intrinsic stacking fault. Each lies 21 Å from the nearest other, and the cell was strained to cancel its mean stress, except along the line. The two cores are chemically unlike, and can carry opposite charges, which shifts each one's electrostatic potential. One dislocation takes the defect.", "method": "Plane-wave PAW DFT in our DFT code, at 0 K, with no vibrations or spin–orbit coupling. Every run has a cutoff of 330 eV (the middle of its fade, and below the program's default for many elements), with our DFT code's larger frozen core for Te, and Gaussian smearing of 0.01 eV. r²SCAN relaxed the structures, at its own lattice. The values in HSE06 and a dielectric-dependent r²SCAN hybrid (12.7% exact exchange, which is 1/ε∞ in r²SCAN) are single points on those. Each supercell's energy follows our DFT code's search for lower electronic states, magnetic ones included. The reference is a perfect supercell of 576 atoms with the same length along the line. Forces are under 0.02 eV/Å, at the k-point (¼, ¼, ¼). Charged cells have Kumagai and Oba's correction, with r²SCAN's static permittivity (a mean of 10.5), and the two cells are aligned by the potential at the atoms farthest from the cores. A charge counts only where our own test finds its carriers bound to the defect, and not spread through the cell or along a core. A carrier that only a hybrid's own relaxation would trap is missed.", "search": "At the core the learned potential PET-MAD made 57 relaxations, from unlike sites and from random leaps. At each charge of the main search another learned potential relaxed 35 starts. DFT relaxed 9 structures: the lowest of those and some sites picked for their strain or bonding, and at other charges its own lowest and some with a bond opened. The perfect crystal was searched likewise, with 5 in DFT.", "known_errors": "This kind of calculation missed its small check against measurements. In Si, r²SCAN binds neutral O 44% and neutral B 90% more strongly than measured, and neutral Au 53% more weakly, though measurements average over sites. A weaker check of sites, mostly against images of nitride alloys, passed with 9 of 10: in eight cases in GaN, AlN and diamond (four from one experiment) r²SCAN puts the solute on the observed side of the core, as its size alone would, and in GaN it picks the dislocation that gathers more Al, but not the one that gathers more Mg. Binding energies in other hosts, and the charge levels, are unchecked. In 15 repeats, a cell with 1.8 times the atoms changed r²SCAN's binding by 0.025 eV (3%) on average, and by up to 0.08 eV (20%) for a charged dopant in GaAs. In 5, a longer line changed it by 0.016 eV (1%) on average. In 29 random cases, two searches from different seeds, one twice as wide and neither with exchanges of atoms, gave main values within 0.05 eV in 25. For a vacancy and an interstitial in SiC they differed by 0.6 and 0.7 eV (19 and 66%). In 6 cases the energy at some charge differed by over 0.1 eV, so the other charges and the levels are less sure. On 67 bindings in 14 semiconductors, r²SCAN in VASP differed by 0.024 eV (2%) on average, and at most by 0.18 eV (43%), for Cu in InP. That leaves out five in which VASP ended in another spin state, and those in which it gave no value. In 58 tests of r²SCAN, PBEsol and RPBE on small cells, these settings gave forces within 0.5% of those at 600 eV with the default cores.", "doubts": ["A charged defect's binding here includes the electrostatic potential of a charged line, which depends on the distance to the other core, and in a real crystal on its screening."], "charge": {"at_the_core": -1, "in_the_perfect_crystal": -1}, "binding_energy_eV": {"r²SCAN": 0.54, "HSE06": 0.56, "dielectric-dependent r²SCAN hybrid": 0.57}, "agreement": "All find attraction. They span 0.03 eV, or 5% of their mean size.", "by_charge": {"+1": {"r²SCAN at the core": "leaves holes in a band", "r²SCAN in the perfect crystal": "3 Zn + 1 Te at 2.32–2.61 Å, 0.0 μB, and metastable, as freeing carriers to a band gains 0.94 eV"}, "0": {"r²SCAN at the core": "leaves holes in a band", "r²SCAN in the perfect crystal": "leaves holes in a band"}, "−1": {"r²SCAN at the core": "4 Zn at 2.26–2.33 Å, 0.0 μB", "r²SCAN in the perfect crystal": "4 Zn at 2.32 Å, 0.0 μB", "binding_eV": {"r²SCAN": 0.54, "HSE06": 0.56}}}, "charge_levels": {"about": "Transitions between the charges that count, in eV above the perfect crystal's valence edge, so with no shallow, hydrogen-like ones. HSE06 has only the charges that r²SCAN makes stable, or nearly so, in or near its gap, at the core or in the crystal. The core's are given only within the window in which the clean core stays neutral, as judged by the clean array's bands and by opening or forming a bond to trap two carriers, with like trials of one.", "r²SCAN": {"crystal's_gap": 1.8, "in_the_perfect_crystal": "none found", "window": [0.44, 1.04], "at_the_core": "none found", "binding_eV_with_the_Fermi_level_at_the_window's_ends": [0.54, 0.54]}, "HSE06": {"crystal's_gap": 2.24, "in_the_perfect_crystal": "none found", "window": [0.5, 1.39], "at_the_core": "none found", "binding_eV_with_the_Fermi_level_at_the_window's_ends": [0.56, 0.56]}}, "by_place": {"about": "r²SCAN's binding at each unlike place that it relaxed, with the charge −1 there and in the perfect crystal.", "columns": ["x from the core's middle (Å)", "y", "the clean site's volume (% over the crystal's)", "nearest atoms", "binding (eV)"], "rows": [[0.0, 2.7, -1.9, "4 Zn at 2.26–2.33 Å", 0.54], [-2.2, -1.0, 2.3, "4 Zn at 2.27–2.36 Å", 0.47], [2.2, -1.0, 3.5, "4 Zn at 2.27–2.36 Å", 0.43], [-0.6, -4.5, 3.9, "4 Zn at 2.31–2.35 Å", 0.19], [-10.0, 9.6, 0.0, "4 Zn at 2.32 Å", 0.0, "between the dislocations"]]}, "structures_in_r²SCAN": {"about": "Of the main states. Atoms are given in Å from the guest, with z along the line, and at the core y normal to {111}. The crystal's nearest neighbours are 2.65 Å apart. A Löwdin charge depends on its basis, and suits only a comparison of the two places.", "clean_core": {"period_ang": 4.32, "in_8.65_ang_of_line": {"rings_of_3_4_5_or_7_atoms": {}, "atoms_without_their_four_usual_neighbours": {"Zn bonded to 3 Te": 2}}, "shortest_and_longest_bonds_ang": {"Zn–Te": [2.56, 2.72]}, "least_and_greatest_bond_angle_deg": [93, 125]}, "at_the_core": {"ang_from_the_core's_middle": 2.7, "side": "the extra half-plane's (compressed)", "clean_site's_Voronoi_volume_percent_over_the_crystal's": -1.9, "clean_site's_neighbours": {"Zn": 4}, "electron's_potential_energy_at_the_clean_site_over_the_far_atoms'_eV": -0.4, "nearest_atoms": "4 Zn at 2.26–2.33 Å", "ang_off_its_site": 0.02, "host_atoms_that_moved_over_0.3_bonds": 0, "Lowdin_charge_e": -1.41, "moment_added_to_the_cell_muB": 0.0, "charge_correction_eV": 0.06, "atoms": ["P 0.00 0.00 0.00", "Zn -0.02 -2.26 -0.04", "Zn -1.16 0.75 -1.85", "Zn 2.19 0.73 -0.20", "Zn -1.13 0.73 1.90", "Te 3.61 -0.16 1.86", "Te -3.64 -0.17 -1.89", "Te 2.47 3.36 -0.17", "Te -1.25 3.38 -2.13", "Te -1.25 3.37 2.16", "Te -0.02 0.00 -4.25", "Te -0.03 0.00 4.27", "Te 2.09 -3.70 -0.63", "Te -2.14 -3.68 0.54", "Te 3.61 -0.16 -2.38", "Te -3.61 -0.15 2.39", "Zn 3.44 -2.78 1.53", "Zn -3.49 -2.78 -1.62"]}, "in_the_perfect_crystal": {"nearest_atoms": "4 Zn at 2.32 Å", "ang_off_its_site": 0.0, "host_atoms_that_moved_over_0.3_bonds": 0, "Lowdin_charge_e": -1.39, "moment_added_to_the_cell_muB": 0.0, "charge_correction_eV": 0.06, "atoms": ["P 0.00 0.00 0.00", "Zn 2.19 0.77 0.00", "Zn 0.00 -2.32 0.00", "Zn -1.09 0.77 1.90", "Zn -1.09 0.77 -1.90", "Te 1.22 -3.49 2.12", "Te 2.47 3.47 0.00", "Te -3.68 0.01 2.14", "Te 3.70 0.01 -2.12", "Te -3.68 0.01 -2.14", "Te -1.24 3.47 2.14", "Te -1.24 3.47 -2.15", "Te 3.70 0.01 2.12", "Te 1.22 -3.49 -2.12", "Te -2.45 -3.49 0.00", "Te -0.02 0.01 4.27", "Te -0.02 0.01 -4.27"]}}, "run_times": ["r²SCAN relaxation of the host alone in the dipole's cell, with a search for lower electronic states, in our DFT code (576 atoms): 57 s on one H100.", "a search of a defect's sites and shapes, with the learned potential PET-MAD, 2 runs (576 atoms): 203 to 253 s each on 16 vCPUs (AMD EPYC 9755).", "r²SCAN relaxation of the defect in the dipole's cell, with a search for lower electronic states, in our DFT code, 9 runs (576 atoms): 54 to 399 s each on one H100.", "relaxations with a learned potential, and not DFT, 6 runs (576 atoms): 3 to 6 s each on one shared H100.", "HSE06 single point of the defect in the dipole's cell, with a search for lower electronic states, in our DFT code (576 atoms): 126 s on one H100.", "HSE06 single point of the host alone in the dipole's cell, with a search for lower electronic states, in our DFT code (576 atoms): 124 s on one H100.", "r²SCAN relaxation of carriers that the clean core traps, in the dipole's cell, with a search for lower electronic states, in our DFT code, 6 runs (576 atoms): 71 to 359 s each on one H100.", "HSE06 single point of carriers that the clean core traps, in the dipole's cell, with a search for lower electronic states, in our DFT code, 3 runs (576 atoms): 129 to 148 s each on one H100.", "r²SCAN relaxation of the host after the guest has left, in the dipole's cell, with a search for lower electronic states, in our DFT code, 2 runs (576 atoms): 71 to 76 s each on one H100.", "dielectric-dependent r²SCAN hybrid single point of the defect in the dipole's cell, with a search for lower electronic states, in our DFT code (576 atoms): 192 s on one H100.", "dielectric-dependent r²SCAN hybrid single point of the host alone in the dipole's cell, with a search for lower electronic states, in our DFT code (576 atoms): 190 s on one H100.", "r²SCAN relaxation of the host alone in the perfect supercell, with a search for lower electronic states, in our DFT code (576 atoms): 49 s on one H100.", "r²SCAN relaxation of the defect in the perfect supercell, with a search for lower electronic states, in our DFT code, 5 runs (576 atoms): 55 to 156 s each on one H100.", "HSE06 single point of the defect in the perfect supercell, with a search for lower electronic states, in our DFT code (576 atoms): 136 s on one H100.", "HSE06 single point of the host alone in the perfect supercell, with a search for lower electronic states, in our DFT code (576 atoms): 127 s on one H100.", "dielectric-dependent r²SCAN hybrid single point of the defect in the perfect supercell, with a search for lower electronic states, in our DFT code (576 atoms): 195 s on one H100.", "dielectric-dependent r²SCAN hybrid single point of the host alone in the perfect supercell, with a search for lower electronic states, in our DFT code (576 atoms): 191 s on one H100."]}